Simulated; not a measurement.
{"formula": "IrTe6I3", "space_group": "R-3c", "property": "refractive index and optical absorption", "method": {"name": "r²SCAN+rVV10 by independent particles, moved to HSE06's gap, without excitons, local fields, phonons or spin–orbit coupling", "program": "dft", "known_error": "In our tests on 54 crystals with direct gaps over 1.2 eV, it missed the refractive index measured below the gap by 3% on average, while Abbe numbers were about a quarter too high, and absorption near the edge was often only half the measured."}, "notes": ["Local fields would lower the index and the absorption most for light polarised perpendicular to its chains.", "The onsets share the error of HSE06's gap. In our tests on nine compounds of Pd, Pt or Ir without moments, none an oxide, fluoride or chloride, HSE06 missed the measured gap by 0.3 eV on average, either way.", "Coordinates of k are in the reciprocal axes of the conventional cell.", "The remaining notes are on the crystal's structure and ground state.", "Without spin–orbit coupling, a narrow gap in r²SCAN+rVV10 of a compound of Sb, Te, Hg or Tl can be too wide as well as too narrow.", "With spin–orbit coupling a gap in r²SCAN+rVV10 is usually too narrow, so it needn't be nearer the real one than the gap without."], "caution": "Some of these results are doubtful; see the notes after them.", "values": {"refractive_index_at_long_wavelengths": 3.72, "electronic_permittivity": 13.9, "refractive_index_at_589_nm": 4.06, "refractive_index_at_589_nm_by_polarisation": {"across c": 3.89, "along c": 4.37}, "birefringence_at_long_wavelengths": 0.476, "birefringence_at_589_nm": 0.48, "abbe_number": null, "onset_of_direct_absorption_at_1_per_μm_eV": 1.3, "onset_above_band_gap_eV": 0.0, "onset_of_direct_absorption_at_10_per_μm_eV": 1.61, "direct_absorption_at_589_nm_per_μm": 33, "efficiency_of_an_ideal_solar_cell_0.5_μm_thick_by_direct_absorption_percent": 32.9}, "structure": {"cell": {"a": 15.447, "c": 10}, "sites": [["Ir", "6a", 0, 0, 0.25], ["Te", "36f", 0.0684, 0.1632, 0.0959], ["I", "18e", 0.7309, 0, 0.25]], "relaxed_in": "r²SCAN+rVV10", "starting_structure": "a calculated one from the Materials Project"}, "ground_state": {"method": "r²SCAN+rVV10", "program": "dft", "energy_above_hull_meV_per_atom": 0, "magnetic_order": "none"}, "notes_on_the_results": {"notes": ["Every transition is moved up by 0.31 eV, which makes the least direct gap 1.30 eV, as in HSE06. That is also its band gap.", "The transition across r²SCAN+rVV10's least direct gap, at the zone-boundary point k = (0.5, 0.5, 0), is allowed: its Kane energy 2|p|²/m is 2.45 eV, as a mean over polarisations (1.0 across c and 5.3 along c).", "The polarisations' onsets lie close together: their spread, from where one reaches 1 per μm to where all do, is 0.03 eV.", "Up to 8 eV, the mean ε₂, smoothed by 0.1 eV, has peaks of 15 at 2.0 eV and 19 at 3.6 eV.", "Light of 589 nm lies above the direct gap, so the index there is the real part of a complex one, which we haven't tested and which can change fast with the wavelength. The mean index doesn't rise from 656 nm to 486, where it is 5.05 and 4.05, so it has no Abbe number.", "Sunlight (AM1.5G) offers 35.8 mA/cm² above the band gap of 1.30 eV, of which a film 500 nm thick on a mirror, with no reflection at its front, absorbs 35.6. With only the radiative loss of a perfect absorber with that gap, a film's efficiency would be 32.9%.", "Spin–orbit coupling, which is left out, narrows the least direct gap by 0.14 eV, and may move the onsets by as much.", "The remaining notes are on the crystal's structure and ground state.", "The ground state's band edges weren't searched for again with spin–orbit coupling, so its gap with that may be too wide."]}, "run_times": {"this_property": ["HSE06 single point with band energies (20 atoms, 3×3×3 k-mesh, bands at 4 k-points): 59 s on 32 vCPUs (AMD EPYC).", "HSE06 single point (20 atoms, 3×3×3 k-mesh): 32 s on 32 vCPUs (AMD EPYC).", "r²SCAN+rVV10 single point with independent-particle optics (20 atoms, 4×4×4 k-mesh, 292 bands, k·p interpolation between the k-points): 50 s on 16 vCPUs (AMD EPYC).", "r²SCAN+rVV10 single point with independent-particle optics (20 atoms, 4×4×4 k-mesh, 1 k-point for the optics, 44 empty bands): 31 s on 16 vCPUs (AMD EPYC).", "Together these used 70 vCPU-minutes."]}}